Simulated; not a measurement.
{"formula": "Ba3NiIr2O9", "space_group": "P6_3/mmc", "property": "vacancy", "of": {"defect": "Ni vacancy", "charge": 0}, "method": {"name": "r²SCAN+U (U = 2.4 eV on Ni) supercell, relaxed in a fixed cell", "program": "dft", "known_error": ""}, "notes": ["It is in a ferromagnetic supercell of 90 atoms that repeats every 10.0 Å.", "No start put an electron or a hole on a chosen atom, so a lower state in which one is trapped may have been missed.", "With a U, the energy of elemental Ni has a shift that is fitted to measured formation enthalpies.", "In the compound the chemical potential of Ni is at most its element's, and wherever it is lower, the vacancy costs less by as much.", "The values leave out spin–orbit coupling.", "The remaining notes are on the crystal's structure and ground state.", "The magnetic orders were compared without spin–orbit coupling, which is strong on Ir, and can change which is lowest.", "r²SCAN+U can choose the wrong magnetic order, or give one to a crystal that really has none."], "caution": "The crystal's structure or ground state is in some doubt; see the notes after the results.", "values": {"formation_energy_with_its_atom_put_in_its_element_eV": 2.13, "the_same_with_no_atom_moved_eV": 3.04, "element_as": "Ni's fitted energy", "change_of_net_moment_muB": 0.0}, "structure": {"cell": {"a": 5.765, "c": 14.234}, "sites": [["Ba", "2b", 0, 0, 0.25], ["Ba", "4f", "1/3", "2/3", 0.0856], ["Ni", "2a", 0, 0, 0], ["Ir", "4f", "1/3", "2/3", 0.6563], ["O", "6h", 0.5139, 0.0278, 0.25], ["O", "12k", 0.1706, 0.3412, 0.5824]], "relaxed_in": "r²SCAN+U (U = 2.4 eV on Ni)", "starting_structure": "a calculated one from the Materials Project"}, "ground_state": {"method": "r²SCAN+U", "program": "dft", "energy_above_hull_meV_per_atom": 10, "magnetic_order": "ferromagnetic"}, "notes_on_the_results": {"notes": ["Relaxing moves the nearest atoms: 6 O by 0.13 Å outwards.", "A learned potential (PET-OMat) gave DFT its first guess, and found no other low minimum by pushing the atoms around this vacancy.", "The remaining notes are on the crystal's structure and ground state.", "The Ir ions lie on a symmetry axis and, by a rough count from the net moment, may have their d level partly filled. Uniform strains that split it led to no clearly lower state, but no run started from a Jahn–Teller distortion that alternates from ion to ion. So r²SCAN+U could have missed a gap that needs such a distortion, or an order of the orbitals or charges.", "The crystal comes out as a metal with its U, which suits insulators: a U favours moments, and an order of charges or orbitals that would open a gap can be missed.", "Spin–orbit coupling takes the ground state's density of states at the Fermi level from 0.43 to 0.26 per eV per atom."]}, "run_times": {"this_property": ["The learned potential PET-OMat, relaxations of a supercell with a vacancy (89 atoms, 1 defect position): 85 s on 16 vCPUs (AMD EPYC).", "r²SCAN+U relaxation in a fixed cell, 2 runs (18 k-points, spin-polarised, 5 steps): 2.0 min (89 atoms) and 2.8 min (90 atoms) on 16 vCPUs (Intel Xeon).", "r²SCAN+U single point, 3 runs (spin-polarised): from 54 s (89 atoms, 18 k-points) to 6.2 min (89 atoms, 144 k-points) on 16 vCPUs (Intel Xeon), summing to 8.2 min.", "r²SCAN+U single point (30 atoms, 54 k-points, spin-polarised): 57 s on 4 vCPUs (Intel Xeon).", "Together these used 3.9 vCPU-hours.", "Its runs, timed or not, include those on the perfect crystal, but not any shared ones behind its element's energy."]}}